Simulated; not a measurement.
{"formula": "CrH", "space_group": "P6_3/mmc", "property": "relaxed structure and ground state", "method": {"name": "r²SCAN0", "program": "dft", "in_general": "The crystal is relaxed with density functional theory in a plane-wave PAW code, using r²SCAN0, a hybrid of r²SCAN with a quarter of exact exchange, with spin. DFT starts from a learned potential's guess (PET-MAD or PET-OMat) where that lies near the starting structure, and from the starting structure too where the guess goes far. A few collinear magnetic orders are tried wherever a moment survives, and the relaxation keeps the starting symmetry unless such an order lowers it. All this is at 0 K, for perfectly ordered crystals, without zero-point energy, spin–orbit coupling, a Hubbard U or long-range dispersion forces. Here r²SCAN relaxes each crystal first and searches its magnetic orders. r²SCAN0 then relaxes it again on a coarser k-mesh, and its energy is corrected to the usual mesh by the change that r²SCAN shows between the two. In HSE06, where we tested it, that leaves an error of about 2 meV per atom in an insulator, and up to 20 in a metal. Where both functionals give a crystal no moments and a gap of over 0.15 eV, and r²SCAN shows that the coarser mesh displaces its structure, that is corrected in the same way."}, "notes": ["r²SCAN0 began from r²SCAN's result, and ran on a coarser k-mesh. Its energy is corrected to the usual mesh by the change that r²SCAN shows between the two, which in a metal leaves it uncertain by 5 to 20 meV per atom."], "caution": "Some of these results are doubtful; see the notes after them.", "structure": {"cell": {"a": 2.939, "c": 4.805}, "sites": [["Cr", "2c", "1/3", "2/3", 0.25], ["H", "2a", 0, 0, 0]], "relaxed_in": "r²SCAN0", "starting_structure": "a calculated one from the Alexandria database", "before_relaxation": {"space_group": "P6_3/mmc", "cell": {"a": 2.67, "c": 4.35}, "sites": [["Cr", "2c", "1/3", "2/3", 0.25], ["H", "2a", 0, 0, 0]]}}, "values": {"volume_Å3_per_atom": 8.98, "density_g_per_cm3": 4.9, "formation_energy_eV_per_atom": -0.016, "band_gap_eV": 0.0, "magnetic_order": "antiferromagnetic", "net_spin_moment_μB_per_formula_unit": 0.0, "largest_atomic_spin_moment_μB": 3.24}, "notes_on_the_results": {"notes": ["Relaxed CrH: space group P6_3/mmc, 4 atoms in the primitive cell, 8.98 Å³ per atom, 4.90 g/cm³", "Neighbours: Cr has 6 H at 2.08 Å and 12 Cr at 2.94 Å [CrH₆ trigonal prism]. H has 6 Cr at 2.08 Å.", "Formation energy: −0.016 eV per atom, from antiferromagnetic bcc Cr (space group Im-3m) and H₂ molecules.", "Magnetism: antiferromagnetic, with no net moment. Spins are opposed in 2/3 of the Cr–Cr pairs at 2.94 Å and in none at 4.16 Å. The spins form alternating (110) layers, 1.5 Å apart. The moments within atomic spheres, whose radii are about 0.4 of each atom's shortest bond and so grow with it, are Cr ±3.24 μB. r²SCAN searched the magnetic orders from 22 collinear starts, and its best with opposed spins was then relaxed in r²SCAN0, as were parallel spins. In r²SCAN0 it lies 580 meV per Cr below them, give or take 40 on these k-meshes. In r²SCAN itself, the best order with opposed spins lies 186 meV per Cr below parallel spins.", "This order strains the crystal by up to 1.2% and shifts atoms by up to 0.02 Å, which is averaged out in the structure above.", "r²SCAN had relaxed the crystal to 7.78 Å³ per atom.", "Band gap (r²SCAN0): none, so it is a metal. The run keeps the crystal's symmetry, so it would miss a gap that needs orbitals or charges to order."]}, "run_times": {"this_calculation": ["r²SCAN single point, 24 runs: from 3 s (4 atoms, 486 k-points, spin-polarised) to 8 s (8 atoms, 160 k-points, spin-polarised) on 4 vCPUs, summing to 1.9 min.", "r²SCAN single point, 10 runs (spin-polarised): from 3 s (8 atoms, 784 k-points, light settings) to 27 s (8 atoms, 1,176 k-points) on 16 vCPUs, summing to 98 s.", "r²SCAN relaxation (4 atoms, 1,764 k-points, 6 steps): 4 s on 4 vCPUs (AMD EPYC).", "r²SCAN relaxation, 6 runs: from 4 s (8 atoms, 600 k-points, spin-polarised, 4 steps) to 29 s (8 atoms, 768 k-points, spin-polarised, 14 steps) on 16 vCPUs, summing to 82 s.", "r²SCAN single point (16 atoms, 384 k-points, spin-polarised, light settings): 33 s on 16 vCPUs (AMD EPYC).", "r²SCAN0 single point, 4 runs (8 atoms, 504 k-points, spin-polarised): 3.0 to 10 min each on 16 vCPUs, summing to 24 min.", "PBEsol+U single point, 4 runs (8 atoms, 54 k-points, spin-polarised): 3 s each on 4 vCPUs (AMD EPYC), summing to 12 s.", "PBEsol+U search for the lowest filling of the orbitals, 2 runs (8 atoms, 54 k-points, spin-polarised, light settings): 3 s each on 4 vCPUs (AMD EPYC).", "r²SCAN0 relaxation, 3 runs (8 atoms, spin-polarised): from 6.5 min (160 k-points, 6 steps) to 70 min (504 k-points, 8 steps) on 16 vCPUs, summing to 88 min.", "Together these used 31 vCPU-hours."]}}